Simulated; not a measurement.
{"formula": "MgCu5Ga2", "space_group": "P4/mmm", "property": "Bader charges", "method": {"name": "r²SCAN, with Bader's analysis of the density", "program": "our DFT code", "known_error": "In our tests on over 100 crystals, our DFT code's and VASP's mean charges of an element differed by 0.01 e in the median, and by about 0.3 e at most, in perchlorates, where our DFT code's match a calculation with all the electrons."}, "notes": ["Sites are numbered by element in the order of the structure's list, and are given only where an element's atoms differ by 0.05 e or more.", "A Bader charge is not an oxidation state: in a salt it's usually smaller, and in an alloy it also counts how the atoms share the space.", "Our own script averages the atoms' charges, and gives any maximum of the density on a bond between two like atoms of a non-metal or metalloid to those atoms.", "Electrons between the atoms, as in an electride, count as an atom's unless the density has a maximum there."], "values": {"mean_charges_e": {"Mg": 1.6, "Cu": -0.29, "Ga": -0.07}, "charges_of_unlike_sites_e": {"Cu1": 0.02, "Cu2": -0.37, "Ga1": 0.04, "Ga2": -0.18}, "mean_basin_volumes_Å3": {"Mg": 5.2, "Cu": 13.7, "Ga": 15.1}}, "structure": {"cell": {"a": 4.167, "c": 5.977}, "sites": [["Mg", "1a", 0, 0, 0], ["Cu", "1d", 0.5, 0.5, 0.5], ["Cu", "4i", 0, 0.5, 0.2657], ["Ga", "1b", 0, 0, 0.5], ["Ga", "1c", 0.5, 0.5, 0]], "relaxed_in": "r²SCAN", "starting_structure": "a calculated one from the Open Quantum Materials Database"}, "ground_state": {"method": "r²SCAN", "program": "our DFT code", "energy_above_hull_meV_per_atom": 59, "magnetic_order": "none"}, "run_times": {"this_property": ["Our DFT code, r²SCAN single point with Bader charges (8 atoms, 864 k-points): 27 s on 4 vCPUs (AMD EPYC)."]}}